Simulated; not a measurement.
{"formula": "Na2Ga2GeS6", "space_group": "Fdd2", "property": "relaxed structure and ground state", "method": {"name": "optB86b-vdW", "program": "VASP 6.6.1", "in_general": "The crystal is relaxed with density functional theory in VASP, a plane-wave PAW code, using optB86b-vdW, a nonlocal van der Waals functional, with spin. DFT starts from a learned potential's guess (PET-MAD or PET-OMat) where that lies near the starting structure, and from the starting structure too where the guess goes far. A few collinear magnetic orders are tried wherever a moment survives, and the relaxation keeps the starting symmetry unless such an order lowers it. All this is at 0 K, for perfectly ordered crystals, without zero-point energy, spin–orbit coupling or a Hubbard U. VASP gives the energies, forces and stresses, and our own optimiser moves the atoms and the cell, with the stress corrected for the finite cutoff."}, "values": {"volume_Å3_per_atom": 23.46, "density_g_per_cm3": 2.9, "formation_energy_eV_per_atom": -0.853, "band_gap_eV": 2.59, "least_direct_gap_eV": 2.59, "magnetic_order": "none"}, "structure": {"cell": {"a": 12.648, "b": 22.536, "c": 7.243}, "sites": [["Na", "16b", 0.0827, 0.2041, 0], ["Ga", "16b", 0.1101, 0.1166, 0.5385], ["Ge", "8a", 0, 0, 0.248], ["S", "16b", 0.0468, 0.423, 0.5736], ["S", "16b", 0.0625, 0.3593, 0.074], ["S", "16b", 0.11, 0.2718, 0.6749]], "relaxed_in": "optB86b-vdW", "starting_structure": "a measured one from the Crystallography Open Database", "before_relaxation": {"space_group": "Fdd2", "cell": {"a": 12.405, "b": 22.73, "c": 7.274}, "sites": [["Na", "16b", 0.0814, 0.2052, 0], ["Ga", "16b", 0.1151, 0.1153, 0.5307], ["Ge", "8a", 0, 0, 0.259], ["S", "16b", 0.0478, 0.4241, 0.5792], ["S", "16b", 0.0608, 0.3635, 0.0667], ["S", "16b", 0.1069, 0.2725, 0.6837]]}}, "measured": ["Measured at an unlisted temperature: a = 12.405 Å, b = 22.730 Å and c = 7.274 Å (Yohannan and Vidyasagar, Journal of Solid State Chemistry, 2016; COD 1561497). The relaxed volume is 0.7% larger. In the measured cell, the relaxed fractional coordinates put every atom within 0.12 Å of its measured place."], "notes_on_the_results": {"notes": ["Relaxed Na₂Ga₂GeS₆: space group Fdd2, 22 atoms in the primitive cell, 23.46 Å³ per atom, 2.90 g/cm³", "Neighbours: Na has 6 S (4 at 2.80 to 2.88 and 2 at 3.34 to 3.55 Å) [1 more S at 3.86 Å]. Ga has 4 S at 2.26 to 2.33 Å [GaS₄ tetrahedron, angles 101 to 116°]. Ge has 4 S (2 at 2.23 and 2 at 2.24 Å) [GeS₄ tetrahedron]. S1 has 1 Ge at 2.23 Å, 1 Ga at 2.33 Å (Ge–S–Ga 100°) and 2 Na at 2.88 and 3.34 Å. S2 has 2 Ga at 2.26 and 2.29 Å (107° apart) and 2 Na at 2.82 and 3.55 Å. S3 has 1 Ge at 2.24 Å, 1 Ga at 2.32 Å (Ge–S–Ga 106°) and 2 Na at 2.80 and 2.83 Å. The shortest Ga–Ge distance is 3.50 Å, Ga–Ga 3.66 Å and Na–Ga 3.85 Å.", "Formation energy: −0.853 eV per atom, from bcc Na (space group Im-3m), α-Ga (space group Cmce), Ge (space group Fd-3m) and orthorhombic S₈ (space group Fddd).", "Magnetism: no moments survive from a start with parallel spins.", "Band gap (optB86b-vdW): 2.59 eV, direct, at Γ."]}, "run_times": {"this_calculation": ["VASP, optB86b-vdW single point, 2 runs (22 atoms): 70 s (15 k-points, spin-polarised, light settings) and 2.7 min (48 k-points) on 32 vCPUs.", "The learned potential PET-OMat, finite-difference Hessian to precondition DFT's relaxation (22 atoms): 10 s on 4 vCPUs (Intel Xeon).", "VASP, optB86b-vdW relaxation (22 atoms, 15 k-points, 3 steps): 2.0 min on 32 vCPUs (AMD EPYC).", "VASP, optB86b-vdW single point with band energies (22 atoms, 20 k-points, bands at 31 k-points): 3.0 min on 32 vCPUs (AMD EPYC).", "Together these used 4.7 vCPU-hours."]}}